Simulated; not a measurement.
{"what": "The least recoil energy that knocks Cl off a surface, as in sputtering and in the ion step of plasma atomic layer etching", "surface": "chlorinated monoclinic HfO₂(-111), with 2.3 terminal Cl and 6.9 bridging Cl per nm²", "kick": "It's given to the Cl atom, along the outward normal.", "series": "Other records change the material, its ending, the modifier, its coverage, the kicked atoms or the angle.", "method": "Born–Oppenheimer molecular dynamics in plane-wave PAW DFT, with r²SCAN in VASP, a cutoff of 400 eV and no dipole correction. It has Γ alone, Gaussian smearing of 0.08 eV, whose free energy it follows, and the PAW files Cl, Hf_pv and O.", "search": "The kicked atoms are given one common velocity, and the rest start still, at 0 K. Velocity Verlet moves them on VASP's forces, with no thermostat and a time step that keeps each move under about 0.1 Å. As bonds stretch, the electrons are solved again from spin-polarised starts, and a lower state is taken. A trial near the threshold then goes back to about where that state became the lower. The energy that it still gains is added to the outward motion of the kicked atoms and their ligands. A trial ends once the leading atom has turned back, or has come clear, with whatever it carries, by 2.5 Å more than the covalent radii's sum and at least 4 Å, or by 0.8 Å less once it's over the whole slab and pulled by under 0.2 eV/Å. One that does neither in 1.6 ps or 700 steps, or that nears the slab's next image, counts as not leaving. One that is clear counts as leaving if it has energy to spare. That is its kinetic energy along the normal, less the binding that remains and the numerical drift of the total energy, of which a hot molecule, or one with atoms that weren't kicked, is charged only its rise's share. The binding comes from the slab and the fragment calculated apart, each neutral and as it stands. Kicks are tried until one that takes it off and one that doesn't lie within 6%. That assumes that a stronger kick never does less, which can fail where the atom runs into others or can take them with it. Where that seemed likely, a weaker kick was tried too.", "limits": "This is one site and one direction, and counts only the first flight. What leaves is taken to be neutral, and the electrons stay in their lowest state that was found. Their total spin is free to change, which a real flight may be too quick for, and would then cost more. There are no vibrations, which would spread the threshold, and no spin–orbit coupling, which would lower it for a heavy open-shell atom. It isn't the ion energy at which sputtering begins, since an ion passes on only part of its energy, and that has to be turned outwards.", "check_against_measurements": "Three thresholds in r²SCAN were checked against electron-beam damage. A threshold's largest part is the energy to free an atom, which was checked by 24 elements' cohesive energies, without zero-point or spin–orbit terms. In r²SCAN those are a mean of 0.36 eV (6%) off, and the differences between elements 0.51 eV (25%), of which 94% have the right sign. The three thresholds meet the marks that were set beforehand, and those differences miss theirs, of 20%. Neither check has a surface of this sort, so it's unchecked.", "slab": "Hf₃₆Cl₂₄O₆₀, over 131 Å². The slab was cut from the bulk crystal, with 3 trilayers, of which the lowest is held. Some of the top layer's O were each exchanged for two Cl, at places that were sought with the learned potential PET-MAD and ranked in r²SCAN+rVV10. Its back has the same ending, which is held too. Its Cl are crowded, as close as about 3 Å, so taking one off also releases strain. Its lattice is r²SCAN+rVV10's, from our DFT code. Its free atoms were relaxed in r²SCAN in VASP, to a largest force of 0.03 eV/Å.", "threshold_in_r²SCAN": {"eV": 6.22, "between_eV": [5.949, 6.276], "found": "where the spare energy vanishes, by interpolation", "the_Cl_leaves_just_above_it_as": "Cl", "ratio_to_the_frozen_removal_energy": 1.16}, "the_kicked_atoms": {"about": "In r²SCAN, before the kick. Bonds are judged by distance, up to 1.25 times the covalent radii's sum, but none is counted between a compound's cations, and only one for an H on a non-metal. Bader's charges scatter by about 0.1 e between like atoms.", "kicked_mass_Da": 35.5, "depth_of_the_Cl_under_the_highest_atom_Å": 0.69, "bonds_to_the_rest_Å": {"Cl–Hf": [2.56, 2.56]}, "Bader_charges_e": {"the_kicked_Cl": -0.64, "mean_of_the_atoms_that_hold_it": {"Hf": 2.57}}, "the_slab's_gap_on_these_k_points_eV": 3.66}, "frozen_removal_energy": {"about": "The energy to take the kicked atoms far away with every atom frozen, theirs and the slab's, as single points on the r²SCAN structure. The slab and the free atoms are each neutral, and each the lowest that a few starting spins led to. The other methods start from r²SCAN's electronic states, and only rVV10 has long-range dispersion. Nothing relaxes, so it's more than a desorption energy.", "eV": {"r²SCAN": 5.35, "r²SCAN+rVV10": 5.54, "PBEsol": 5.55, "RPBE": 4.69, "HSE06": 5.22}, "the_methods": "agree that it costs energy", "spread_eV": 0.86, "spread_%_of_r²SCAN's": 16.1, "moments_in_r²SCAN_μB": {"free Cl": 1, "the slab that is left": 1.0}}, "trials_in_r²SCAN": [{"kick_eV": 5.949, "outcome": "Cl comes clear, but would fall back", "after_fs": 134, "steps_calculated": 53, "highest_rise_Å": 4.0, "kinetic_energy_along_the_normal_eV": 0.51, "binding_that_remains_eV": 0.77, "spare_eV": -0.32, "gained_by_changes_of_spin_state_eV": 0.02, "drift_of_the_total_energy_%_of_the_kick": 1.0}, {"kick_eV": 6.276, "outcome": "Cl leaves", "after_fs": 113, "steps_calculated": 47, "highest_rise_Å": 3.89, "kinetic_energy_along_the_normal_eV": 0.87, "binding_that_remains_eV": 0.75, "spare_eV": 0.07, "gained_by_changes_of_spin_state_eV": 0.03, "drift_of_the_total_energy_%_of_the_kick": 0.8}, {"kick_eV": 6.621, "outcome": "Cl leaves", "after_fs": 101, "steps_calculated": 44, "highest_rise_Å": 3.82, "kinetic_energy_along_the_normal_eV": 1.24, "binding_that_remains_eV": 0.75, "spare_eV": 0.45, "gained_by_changes_of_spin_state_eV": 0.04, "drift_of_the_total_energy_%_of_the_kick": 0.7}, {"kick_eV": 7.787, "outcome": "Cl leaves", "after_fs": 75, "steps_calculated": 40, "highest_rise_Å": 3.55, "kinetic_energy_along_the_normal_eV": 2.51, "binding_that_remains_eV": 0.83, "spare_eV": 1.63, "gained_by_changes_of_spin_state_eV": 0.05, "drift_of_the_total_energy_%_of_the_kick": 0.6}], "the_slowest_flight_that_left": {"about": "In r²SCAN, after the kick of 6.276 eV. The rise, the kinetic energy and the pull are along the normal, for the centre of mass of the kicked atoms with any ligands that hung on them, less any that have broken away. Their moment is that within the PAW spheres, which hold only part of it.", "columns": ["fs", "rise_Å", "kinetic_energy_eV", "the_cell's_potential_energy_eV", "pull_back_eV_per_Å", "moment_μB"], "rows": [[9.17, 0.52, 5.49, 0.78, 2.36, 0.0], [19.6, 1.06, 4.18, 2.03, 2.37, 0.0], [29.52, 1.5, 3.22, 2.93, 1.94, 0.0], [43.26, 2.03, 2.32, 3.74, 1.46, 0.0], [59.35, 2.55, 1.66, 4.33, 1.07, 0.0], [77.29, 3.05, 1.2, 4.71, 0.75, 0.0], [98.29, 3.56, 0.96, 4.91, 0.34, 0.3]], "hardest_pull_eV_per_Å": 2.52, "at_a_rise_of_Å": 0.79, "as_Cl_comes_clear": {"angle_from_the_normal_deg": 18, "kinetic_energy_of_its_sideways_motion_eV": 0.09, "kinetic_energy_of_the_slab_eV": 0.34, "largest_move_of_an_atom_of_the_slab_Å": 0.67}}, "least_energy_of_a_particle_that_could_give_the_kick": {"about": "By the kinematics of one elastic head-on collision, from the r²SCAN threshold. They hold only for one direct hit from behind the atom, as by an electron that has crossed a thin foil, and aren't thresholds for a plasma's ions.", "an_ion_eV": {"He": 17.1, "Ne": 6.73, "Ar": 6.24, "Kr": 7.44, "Xe": 9.29}, "an_electron_keV": 92.2}, "tests_of_the_method": {"The frozen removal energy in r²SCAN on a shifted 2×2 mesh": {"eV": 5.35, "difference_eV": 0.0, "difference_%": 0.0}}, "structure": {"about": "In Å, with atoms counted from 0.", "cell": [[11.87, 0.0, 0.0], [-4.945, 11.033, 0.0], [0.0, 0.0, 25.3]], "symbols": ["Cl", "Cl", "Cl", "Cl", "Cl", "Cl", "Cl", "Cl", "Cl", "Cl", "Cl", "Cl", "Hf", "Hf", "Hf", "O", "O", "O", "Hf", "Hf", "Hf", "O", "O", "O", "Hf", "Hf", "Hf", "O", "O", "O", "Hf", "Hf", "Hf", "O", "O", "O", "O", "O", "O", "O", "O", "O", "O", "O", "O", "O", "O", "O", "O", "O", "O", "Hf", "Hf", "Hf", "O", "O", "O", "Hf", "Hf", "Hf", "Hf", "Hf", "Hf", "O", "O", "O", "Hf", "Hf", "Hf", "O", "O", "O", "O", "O", "O", "O", "O", "O", "O", "O", "O", "O", "O", "O", "O", "O", "O", "Hf", "Hf", "Hf", "O", "O", "O", "Hf", "Hf", "Hf", "O", "O", "O", "Hf", "Hf", "Hf", "O", "O", "O", "Hf", "Hf", "Hf", "Cl", "Cl", "Cl", "Cl", "Cl", "Cl", "Cl", "Cl", "Cl", "Cl", "Cl", "Cl"], "positions": [[5.172, 9.465, 2.0], [4.512, 2.11, 2.0], [-1.092, 5.788, 2.001], [5.913, 6.187, 2.468], [-0.351, 2.509, 2.469], [0.31, 9.863, 2.469], [7.944, 3.608, 2.684], [-3.265, 10.963, 2.684], [2.34, 7.286, 2.684], [-3.322, 7.982, 2.99], [2.283, 4.305, 2.99], [7.888, 0.628, 2.99], [3.989, 6.012, 4.177], [9.594, 2.335, 4.177], [-1.616, 9.69, 4.177], [4.785, 4.146, 4.191], [10.39, 0.469, 4.192], [-0.821, 7.824, 4.192], [3.752, 2.41, 4.281], [4.412, 9.765, 4.281], [-1.853, 6.087, 4.281], [4.139, 0.48, 4.472], [4.799, 7.835, 4.473], [-1.466, 4.158, 4.473], [6.784, 7.429, 4.666], [0.519, 3.752, 4.666], [6.124, 0.074, 4.667], [2.44, 9.406, 4.759], [1.78, 2.051, 4.759], [8.045, 5.728, 4.76], [1.112, 7.775, 4.874], [6.717, 4.098, 4.874], [0.452, 0.42, 4.874], [0.29, 5.77, 5.122], [6.556, 9.447, 5.122], [5.896, 2.092, 5.122], [-0.585, 2.196, 5.509], [5.68, 5.873, 5.509], [0.076, 9.551, 5.509], [2.778, 6.569, 5.671], [8.383, 2.891, 5.671], [-2.828, 10.246, 5.671], [3.759, 2.913, 6.388], [4.419, 10.268, 6.388], [-1.846, 6.59, 6.388], [7.28, 7.544, 6.746], [1.015, 3.867, 6.746], [6.62, 0.189, 6.746], [0.235, 0.289, 6.978], [0.895, 7.644, 6.978], [6.5, 3.966, 6.978], [5.435, 2.033, 7.279], [6.095, 9.388, 7.279], [-0.17, 5.71, 7.279], [-1.411, 4.086, 7.462], [4.194, 0.408, 7.462], [4.854, 7.763, 7.463], [0.386, 9.67, 7.616], [5.991, 5.993, 7.616], [-0.275, 2.315, 7.616], [2.926, 7.151, 7.663], [8.531, 3.473, 7.663], [-2.679, 10.828, 7.663], [4.065, 5.369, 7.818], [-1.54, 9.046, 7.818], [9.67, 1.691, 7.818], [2.829, 3.737, 7.979], [8.434, 0.059, 7.979], [-2.776, 7.414, 7.979], [1.752, 1.819, 8.292], [8.017, 5.497, 8.292], [2.412, 9.174, 8.292], [-3.972, 9.262, 8.51], [1.633, 5.585, 8.51], [7.238, 1.907, 8.51], [4.501, 2.855, 8.872], [5.162, 10.21, 8.872], [-1.104, 6.532, 8.873], [0.526, 10.232, 9.638], [6.131, 6.555, 9.638], [-0.135, 2.877, 9.638], [-2.377, 10.934, 9.743], [8.834, 3.579, 9.744], [3.228, 7.256, 9.743], [-3.237, 7.356, 10.138], [2.368, 3.678, 10.138], [7.974, 0.001, 10.138], [2.203, 9.029, 10.4], [7.808, 5.352, 10.4], [1.543, 1.674, 10.4], [6.471, 3.735, 10.518], [0.866, 7.412, 10.519], [0.206, 0.057, 10.519], [-3.482, 9.379, 10.56], [2.123, 5.701, 10.559], [7.728, 2.024, 10.56], [4.098, 5.297, 10.821], [9.703, 1.619, 10.821], [-1.507, 8.975, 10.821], [4.493, 3.368, 10.985], [5.153, 10.723, 10.985], [-1.113, 7.045, 10.985], [3.465, 1.625, 11.084], [4.125, 8.98, 11.084], [-2.141, 5.302, 11.085], [-0.704, 10.792, 11.123], [4.901, 7.115, 11.123], [-1.364, 3.437, 11.123], [6.64, 8.822, 12.243], [0.375, 5.144, 12.243], [5.98, 1.467, 12.243], [0.315, 2.178, 12.59], [0.975, 9.534, 12.59], [6.58, 5.856, 12.59], [-2.61, 10.618, 12.807], [2.995, 6.941, 12.807], [8.6, 3.263, 12.808], [3.791, 3.652, 13.28], [-1.811, 7.33, 13.281], [4.452, 11.007, 13.28]], "held_atoms": [0, 1, 2, 3, 4, 5, 6, 7, 8, 9, 10, 11, 12, 13, 14, 15, 16, 17, 18, 19, 20, 21, 22, 23, 24, 25, 26, 27, 28, 29, 30, 31, 32, 33, 34, 35, 36, 37, 38, 39, 40, 41], "kicked_atoms": [111], "direction_of_the_kick": [0, 0, 1], "moves_of_over_0.2_Å_by_the_end_of_the_trial_at_6.276_eV": {"Cl 109": [0.17, -0.63, 0.16], "Cl 111": [-0.4, 0.39, 3.89]}}, "run_times": ["r²SCAN relaxation in VASP (120 atoms): 1,128 s on 32 vCPUs (AMD EPYC).", "single point in VASP (r²SCAN), 8 runs (119 to 120 atoms): 141 to 865 s each on 32 vCPUs (AMD EPYC, Intel Xeon).", "single points of a free atom or molecule in VASP, in several spin states (r²SCAN) (1 atoms): 31 s on 16 vCPUs (AMD EPYC).", "a leg of a r²SCAN trajectory in VASP, 9 runs (120 atoms): 1,907 to 5,542 s each on 32 vCPUs (AMD EPYC, Intel Xeon).", "single points in VASP (r²SCAN, r²SCAN+rVV10, PBEsol, RPBE), 2 runs (119 to 120 atoms): 327 to 540 s each on 32 vCPUs (AMD EPYC, Intel Xeon).", "single points of a free atom or molecule in VASP, in several spin states (r²SCAN, r²SCAN+rVV10, PBEsol, RPBE) (1 atoms): 41 s on 16 vCPUs (AMD EPYC).", "r²SCAN single point in VASP, with Bader's charges by critic2 (120 atoms): 164 s on 32 vCPUs (AMD EPYC).", "single points in VASP (r²SCAN, HSE06), 2 runs (119 to 120 atoms): 1,185 to 2,737 s each on 32 vCPUs (AMD EPYC).", "single points of a free atom or molecule in VASP, in several spin states (r²SCAN, HSE06) (1 atoms): 42 s on 16 vCPUs (Intel Xeon)."]}